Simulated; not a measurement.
{"formula": "Zr6Co16Si7", "space_group": "Fm-3m", "property": "dilute substitutional solute", "of": {"solute": "La"}, "method": {"name": "r²SCAN supercell, relaxed in a fixed cell and corrected for its strain", "program": "dft", "known_error": "In pure non-magnetic metals, plain r²SCAN missed 22 measured heats of solution by 0.13 eV on average and up to 0.5, 32 changes of volume by 0.6 Å³ and up to 3.8, with transition metals' the worst, and 18 bindings with a vacancy by 0.07 eV and up to 0.2, and all three heats at saturation were 0.3 to 0.7 eV too high; no compound was checked; no magnet was checked in this functional."}, "notes": ["One atom of La took the place of one of Zr or Si or Co in an antiferromagnetic supercell of 58 atoms that repeats every 8.0 Å, and the atoms were relaxed in the fixed cell. Each of five unlike sites was calculated.", "An element's sites are numbered in the order in which the structure lists them.", "The remaining notes are on the crystal's structure and ground state.", "r²SCAN can give a metal moments that are too large, or that the real one lacks, and can choose the wrong order."], "values": {"replaces": "Zr", "heat_of_solution_from_its_element_eV": 0.52, "chemical_potential_of_the_replaced_atom_for_that_heat_from_its_element_eV": -1.74, "heat_of_solution_at_saturation_eV": 1.51, "change_of_volume_Å3_per_solute_atom": 8.8}, "structure": {"cell": {"a": 11.376}, "sites": [["Zr", "24e", 0.291, 0, 0], ["Co", "32f", 0.12, 0.12, 0.12], ["Co", "32f", 0.3265, 0.3265, 0.3265], ["Si", "4a", 0, 0, 0], ["Si", "24d", 0, 0.25, 0.25]], "relaxed_in": "r²SCAN", "starting_structure": "a calculated one from the Materials Project"}, "ground_state": {"method": "r²SCAN", "program": "dft", "energy_above_hull_meV_per_atom": 0, "magnetic_order": "antiferromagnetic"}, "notes_on_the_results": {"notes": ["Its heat of solution on Zr is 0.52 eV, counted from double hcp La (space group P6_3/mmc). That is for the growth of the host that favours the solute most, with a chemical potential, counted from the element at 0 K, of −1.74 eV for Zr, in equilibrium with elemental Co and solid ZrCo₂Si₂ from the Materials Project. The heat would be 3.12 eV on Si1, 3.89 eV on Si2, 4.20 eV on Co1 and 5.11 eV on Co2, in the growth that favours each. So those differences needn't be site preferences. The La prefers the site of Zr to that of Si1 by 3.38 eV where the host is grown poorest in Zr, the site of Zr to that of Si1 by 1.43 eV where it is poorest in Si, and the site of Zr to that of Si1 by 2.67 eV where it is poorest in Co. At saturation the heat on Zr is 1.51 eV, with chemical potentials, counted from the elements at 0 K, of −0.58 eV for La and −1.33 eV for Zr, in equilibrium with elemental Co, solid LaCoSi from the Materials Project and solid LaCo₂Si₂ from the Materials Project. The higher the heat at saturation, the less dissolves.", "With the La on Zr, relaxing moves the nearest atoms: 8 Co by 0.04 Å outwards on average; 4 Si by 0.08 Å outwards. The La ends 0.16 Å off the site, and as nearest neighbours has 8 Co at 2.82 to 2.91 Å, 4 Si at 2.99 Å and 4 Zr at 3.32 Å. By the cell's stress and the host's bulk modulus, each atom of La would swell the crystal by 8.8 Å³, or 69% of a mean atom's volume. For the fixed cell's strain, 0.04 eV has been taken off its energy there. For a large misfit, larger cells changed the heats by up to 0.2 eV in our three tests, and may change them by more. The La has next to no moment.", "On Si1 the La would change the volume by +14.6 Å³, and has 8 Co at 2.44 Å. On Si2 it would change the volume by +13.9 Å³, and has 8 Co at 2.39 to 2.62 Å. On Co1 it would change the volume by +18.9 Å³, and has 4 Si at 2.60 to 2.82 Å, 6 Co at 2.61 to 2.73 Å and 3 Zr at 2.88 to 2.97 Å. On Co2 it would change the volume by +18.4 Å³, and has 3 Si at 2.64 Å, 6 Co at 2.66 to 2.82 Å and 3 Zr at 2.75 to 2.77 Å.", "No site between the atoms was calculated. Each cell was relaxed again after the La had been pushed 0.3 Å off its place, so that no symmetry could hold it. That gained no more than 0.02 eV. A lower form may still have been missed. Zero-point motion and the entropy of vibrations are left out."]}, "run_times": {"this_property": ["Choice of a supercell: 3 s on 16 vCPUs (AMD EPYC).", "r²SCAN single point, 8 runs (spin-polarised): from 3.5 min to 8.8 min (both of those: 58 atoms, 196 k-points) on 16 vCPUs (AMD EPYC), summing to 47 min.", "r²SCAN relaxation in a fixed cell, 15 runs (58 atoms, 25 k-points, spin-polarised): from 52 s (4 steps) to 4.6 min (8 steps) on 16 vCPUs, summing to 34 min.", "Together these used 21 vCPU-hours.", "Its runs, timed or not, include those on the perfect crystal, but not any shared ones behind its elements' energies and its competing phases."]}}